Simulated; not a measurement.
{"formula": "Ca2CuRh3O8", "space_group": "Cm", "property": "dielectric response", "method": {"name": "PBEsol+U (U = 7 eV on Cu and 3.5 eV on Rh) perturbation theory, at 0 K, in its magnetic order", "program": "dft", "known_error": "In our tests of PBEsol on magnetic insulators, nearly all with a U, the electronic permittivity was typically 17% above the measured one (17 crystals, whose mean errors ran from 5 to 40%), and the static one typically 15% off, mostly too high, and at worst by about 43% (19, many measured at room temperature), but no tested crystal had a moment on a 4d or 5d metal."}, "notes": ["The indices and the reflectance, at normal incidence, hold well below the gap and above the vibrations, and the polarisability is by Clausius and Mossotti's relation. A single permittivity is a mean over directions, and the single index and the reflectance follow from the mean electronic permittivity. The principal indices are listed lowest first, and the birefringence is their spread.", "Tensors have x along a and y in the plane of a and b, and a Born tensor is that of the atom at its site's listed position, with a row for each direction of the field. An element's sites are numbered in the structure's order.", "The listed frequencies are harmonic, at Γ and transverse, with each degenerate set given once. Stability away from Γ wasn't calculated.", "The static permittivity is for a cell that keeps its shape, so it leaves out any part from a piezoelectric strain.", "The remaining notes are on the crystal's structure and ground state.", "r²SCAN binds monovalent Cu in oxides too weakly against divalent Cu and the metal, by about 0.1 eV for each Cu atom in our test against measurement. So it makes Cu₂O unstable against CuO and Cu, though the real one is stable.", "r²SCAN can choose the wrong magnetic order, or give one to a crystal that really has none."], "caution": "Some of these results are doubtful; see the notes after them.", "values": {"static_permittivity": 17.4, "electronic_permittivity": 12.6, "ionic_permittivity": 4.88, "refractive_index": 3.54, "principal_refractive_indices": [2.397, 3.739, 4.236], "birefringence": 1.839, "reflectance_below_the_gap": 0.313, "electronic_polarisability_Å3_per_formula_unit": 33.2, "static_permittivity_tensor": [[23.8, 0, 0.4], [0, 18.4, 0], [0.4, 0, 10.1]], "electronic_permittivity_tensor": [[17.9, 0, -0.77], [0, 14.0, 0], [-0.77, 0, 5.79]], "born_charges_e": [{"site": "Ca1", "mean": 2.54, "tensor": [[1.9, 0, -0.15], [0, 1.67, 0], [-0.16, 0, 4.06]]}, {"site": "Ca2", "mean": 2.99, "tensor": [[2.97, 0, -0.42], [0, 2.71, 0], [-0.05, 0, 3.28]]}, {"site": "Cu", "mean": 1.14, "tensor": [[0.5, 0, 0.73], [0, 2.11, 0], [0.01, 0, 0.79]]}, {"site": "Rh1", "mean": 3.16, "tensor": [[3.17, 0, -0.07], [0, 4.72, 0], [-0.5, 0, 1.6]]}, {"site": "Rh2", "mean": 1.82, "tensor": [[1.72, 1.05, -0.18], [1.02, 2.87, -0.14], [0.09, 0.29, 0.86]]}, {"site": "O1", "mean": -2.0, "tensor": [[-2.04, 0, 0.1], [0, -2.28, 0], [0, 0, -1.69]]}, {"site": "O2", "mean": -2.37, "tensor": [[-2.91, 0, 1.81], [0, -2.59, 0], [0.48, 0, -1.61]]}, {"site": "O3", "mean": -0.31, "tensor": [[1.26, 0, -1.28], [0, -1.13, 0], [-0.24, 0, -1.05]]}, {"site": "O4", "mean": -1.77, "tensor": [[-2.34, 0, 0.06], [0, -2.03, 0], [-0.06, 0, -0.95]]}, {"site": "O5", "mean": -1.52, "tensor": [[-0.54, 0.46, -0.49], [-0.35, -2.33, 1.01], [-0.12, 0.37, -1.69]]}, {"site": "O6", "mean": -1.99, "tensor": [[-2.43, -0.91, 0.28], [-0.46, -2.14, 0.24], [0.29, -0.05, -1.38]]}], "infrared_active_frequencies_cm-1": [83, 148, 150, 161, 165, 170, 180, 197, 209, 242, 251, 276, 304, 313, 339, 361, 362, 401, 414, 431, 440, 448, 455, 458, 460, 479, 482, 483, 494, 505, 512, 513, 515, 545, 561, 567, 581, 585, 624], "permittivity_that_each_adds": [0.59, 0.1, 0.0, 0.61, 0.05, 0.03, 0.25, 0.03, 0.02, 0.0, 0.01, 0.57, 0.02, 0.01, 0.01, 0.08, 0.0, 0.26, 0.07, 0.04, 0.21, 0.0, 0.0, 0.0, 0.01, 0.16, 0.03, 0.27, 0.03, 0.05, 0.03, 0.16, 0.1, 0.08, 0.34, 0.11, 0.44, 0.05, 0.06], "other_optical_frequencies_cm-1": [], "highest_polar_longitudinal_frequency_cm-1": 640}, "structure": {"cell": {"a": 10.469, "b": 6.286, "c": 6.589, "beta": 125.25}, "sites": [["Ca", "2a", 0, 0, 0], ["Ca", "2a", 0.3694, 0, 0.1086], ["Cu", "2a", 0.5632, 0, 0.7154], ["Rh", "2a", 0.0025, 0, 0.4966], ["Rh", "4b", 0.2531, 0.2513, 0.4999], ["O", "2a", 0.2424, 0, 0.6918], ["O", "2a", 0.2635, 0, 0.3161], ["O", "2a", 0.738, 0, 0.6872], ["O", "2a", 0.7651, 0, 0.3114], ["O", "4b", 0.0205, 0.2206, 0.2967], ["O", "4b", 0.4952, 0.2788, 0.7114]], "relaxed_in": "r²SCAN", "starting_structure": "a calculated one from the Alexandria database"}, "ground_state": {"method": "r²SCAN", "program": "dft", "energy_above_hull_meV_per_atom": 69, "magnetic_order": "antiferromagnetic"}, "notes_on_the_results": {"notes": ["In r²SCAN the gap is under 0.3 eV, so the crystal was relaxed again in PBEsol+U, with a U of 7 eV on Cu and 3.5 eV on Rh. These results are for that crystal, and the structure that is given is the one from which it began. The new cell is 1.2% smaller, and its gap on the k-mesh is 0.32 eV.", "The k-mesh may be coarse for the vibrations. It wasn't refined further, since a small error in their forces would change the static permittivity by under 4%.", "The least direct gap is only 0.42 eV in PBEsol+U, whose gaps are usually too narrow, so the electronic permittivity and the figures that grow with it may be too large. In our tests r²SCAN's ε∞ was 7% above measurement in GaAs, but 29% in Cu₂O, whose band edge has d states.", "Of the 4.88 that the ions add to the mean permittivity, 0.61 comes from the vibration at 161 cm⁻¹ (kinetic energy 68% Ca, 20% Rh and 11% O), 0.59 from that at 83 cm⁻¹ (83% Cu) and 0.57 from that at 276 cm⁻¹ (68% Ca, 22% Rh and 10% O). The polar vibrations' mean frequency, weighted by what each adds and taken over inverse squares, is 184 cm⁻¹.", "The lowest optical vibration's kinetic energy is 83% Cu, and the highest one's 96% O.", "With so narrow a gap the electronic permittivity can be far off.", "A separate calculation in HSE06, on the structure that is given, gave a mean electronic permittivity of 7.47. HSE06 was usually the nearer to measurement in our tests on magnets, so this record's electronic permittivity and indices may be too high by more than its known error says. But with so narrow a gap HSE06's can be far off too.", "The remaining notes are on the crystal's structure and ground state.", "The crystal's relaxation began in space group R3m with 14 atoms in the primitive cell, and didn't keep that symmetry.", "Without a U, the gap in r²SCAN of a compound with moments on an open d shell can be several times too narrow.", "The ground state leaves out spin–orbit coupling, which is strong on Rh, and can change or remove the moments, and with them the order and any gap."]}, "run_times": {"this_property": ["PBEsol+U single point, 6 runs (28 atoms, 30 k-points, spin-polarised): 23 s to 2.0 min each on 4 vCPUs, summing to 5.4 min.", "PBEsol+U single point, 2 runs (28 atoms, spin-polarised): 21 s (128 k-points) and 26 s (108 k-points) on 16 vCPUs (AMD EPYC).", "PBEsol+U search for the lowest filling of the orbitals (28 atoms, 9 k-points, spin-polarised, light settings): 2.3 min on 4 vCPUs (Intel Xeon).", "PBEsol+U relaxation (28 atoms, 64 k-points, spin-polarised, 9 steps): 35 s on 16 vCPUs (AMD EPYC).", "PBEsol+U single point with band energies, 2 runs (28 atoms, 108 k-points, spin-polarised): 22 s (bands at 10 k-points) and 63 s (bands at 110 k-points) on 16 vCPUs (AMD EPYC).", "PBEsol+U DFPT Γ-point phonons, permittivity and Born charges with their ground state (28 atoms, 108 k-points, further k-points of its own for the field's response, spin-polarised): 11 min on 16 vCPUs (Intel Xeon).", "Together these used 4.2 vCPU-hours."]}}